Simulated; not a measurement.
{"property": "migration barrier of a dopant or an impurity", "host": "MoS2", "host_structure": "bulk 2H", "guest": "Au", "defect": "interstitial Au", "charge": -1, "unpaired_electrons": 0, "choice_of_charge": "A rough first look in r²SCAN tried the charges +3, +1, 0 and −1, and set aside +3, for which it had no lowest form that held its carriers. This one was taken as the lowest of the rest over part of the gap. It needn't be the stable one at a given Fermi level.", "definition": "The highest point of the lowest path that was found on which the guest can travel without end in at least one direction, counted from the defect's lowest form (a form is a relaxed local minimum), at a fixed charge and spin. As for diffusion in equilibrium, the path needn't pass through that form, though a guest that starts there has to get out of it first. The guest may take a host atom's site while that atom stays beside it (within 3.3 Å for the lowest form, unless the path has a lower one, and about 4.7 Å on the way, or 0.3 Å more in the larger cell). It leaves out the energy to form the defect, and any trapping at others.", "method": "Plane-wave PAW DFT in our DFT code, on the host's measured lattice (Physical Review B 65, 092105, 2002), with the supercell fixed and all atoms free, but for one far atom in each layer, whose two coordinates along the layer were fixed to keep the layers in register. Forms were relaxed from many starts and joined by climbing-image elastic bands, in r²SCAN at 420 eV, in 72 sites with one mean-value k-point. The search then went on from its low forms and hops in 192 sites with one mean-value k-point. In all it took 67 relaxations and 36 bands in r²SCAN. r²SCAN's barrier is from single points on the deciding structures, at 520 eV with 2×2×2 k-points. HSE06's adds to each of those the change from r²SCAN to HSE06 in the 72-site cell, where both relaxed the forms and the bands. HSE06 had no search of its own. The barrier has no spin polarisation. Single points at 420 eV, with the searches' k-points, then tested the lowest form and the highest saddle against r²SCAN's triplet and, if that lay under 2.5 eV above, against a start with opposite spins. Warnings about magnetism can come from those. A charged cell has a uniform background, and no correction, which would nearly cancel in a barrier. There is no zero-point, thermal, spin–orbit or added dispersion term.", "known_errors": "Against measured barriers of interstitials, r²SCAN missed 13 in covalent semiconductors, mostly silicon, by 0.11 eV on average (at worst 0.75 too low); 5 of H, Li and He in TiO₂, SnO₂ and In₂O₃ by 0.42 eV on average (at worst 1.15 too low); and 10 loosely measured ones, most in nitrides, by 0.43 eV on average (at worst 1.15 too low). HSE06 did about as well. None was of a halogen or in HfO₂, ZrO₂ or Al₂O₃, and a measured barrier can include trapping or be along a harder direction. The search can miss a lower form or path. A second one, with other random starts and twice the effort, moved 3 of 97 barriers by over 0.1 eV. VASP, on the same structures, came within 0.02 eV of 18 r²SCAN barriers of closed-shell defects in hosts with a gap, on average, and 0.11 at worst.", "doubts": ["Some of these results are doubtful; see the notes after them."], "migration_barrier_eV": {"r2SCAN": null, "HSE06": null}, "why_null": {"r2SCAN": "In r²SCAN, at the saddle, electrons have spread into the host's conduction band, so the defect doesn't hold this charge there.", "HSE06": "In r²SCAN, at the saddle, electrons have spread into the host's conduction band, so the defect doesn't hold this charge there."}, "path": {"about": "Structures and energies here are r²SCAN's as relaxed, before the final single points, and energies count from form A. A letter stands for all of a form's copies by symmetry, and a hop may be taken either way. Up to five of the lowest forms are listed, with those on the path. Other atoms than those named may lie well off their sites.", "forms": {"A": {"r2SCAN_energy_eV": 0.0, "is": "Au between the sites. Nearest to the guest are 6 S at 2.52 Å."}, "B": {"r2SCAN_energy_eV": 0.41, "is": "Au between the sites. Nearest to the guest are 1 S at 2.19 Å and 3 S at 2.42 Å."}, "C": {"r2SCAN_energy_eV": 2.43, "is": "Au 0.3 Å from a site of S, with a displaced S atom 2.2 Å from it. Nearest to the guest are 1 S at 2.21 Å and 3 Mo at 2.60 to 2.72 Å."}}, "hops": [{"hop": 1, "between": ["A", "B"], "largest_moves": "Au by 1.9 Å", "r2SCAN_energies_along_it_eV": [0.0, 0.29, 0.49, 0.4, 0.41], "is_the_highest": true}], "a_sequence_of_hops_that_repeats": [1, 1], "at_the_highest_saddle": "Nearest to the guest are 3 S at 2.19 to 2.36 Å."}, "r2SCAN_as_relaxed_by_sites_in_the_supercell_eV": {"72": 0.6, "192": 0.49, "72, for the larger cell's form and saddle": 0.6}, "structures": {"about": "The cells are the host's measured ones. The atoms are those within 4.5 Å of the guest, in Å from it, as r²SCAN relaxed them. The saddle needn't lie beside the lowest form.", "space_group": "P6_3/mmc (194)", "conventional_cell_ang": [[3.169, 0.0, 0.0], [-1.585, 2.744, 0.0], [0.0, 0.0, 12.324]], "supercell_ang": [[12.676, 0.0, 0.0], [-6.338, 10.978, 0.0], [0.0, 0.0, 24.648]], "lowest_form": ["Au 0.00 0.00 0.00", "S 1.60 0.92 -1.71", "S -1.61 -0.93 1.70", "S 0.00 1.85 1.71", "S 1.61 -0.93 1.71", "S 0.00 -1.86 -1.71", "S -1.61 0.92 -1.71", "Mo 1.59 0.92 3.24", "Mo -1.59 0.92 3.24", "Mo 0.00 -1.83 3.24", "Mo 1.58 -0.92 -3.24", "Mo 0.00 1.83 -3.24", "Mo -1.59 -0.92 -3.24", "S 3.15 1.82 1.64", "S -0.01 3.64 -1.65", "S 3.15 -1.82 -1.65", "S 0.00 -3.64 1.64", "S -3.15 1.82 1.64", "S -3.16 -1.82 -1.65"], "highest_saddle": ["Au 0.00 0.00 0.00", "S 0.46 -0.31 2.12", "S 0.41 1.68 -1.57", "S -1.27 -1.24 -1.56", "S 2.02 -1.20 -1.50", "Mo 0.41 -0.27 -3.08", "S -1.11 2.42 1.87", "S -2.69 -0.31 1.87", "S -2.74 1.55 -1.50", "S 2.00 2.43 1.87", "S -1.14 -3.00 1.87", "Mo 0.44 1.57 3.51", "Mo -1.17 -1.22 3.51", "S 3.59 -0.30 1.85", "S 2.03 -3.01 1.87", "Mo -1.19 2.50 -3.09", "Mo -2.78 -0.26 -3.08", "S 3.58 1.57 -1.48", "S 0.41 -3.93 -1.48", "Mo 2.08 -1.23 3.51", "Mo 2.03 2.49 -3.09", "Mo -1.17 -3.06 -3.08"]}, "notes_on_the_results": {"doubts": ["r²SCAN's barrier changed by -0.12 eV from the smaller supercell to the larger, so it may not be converged in the cell's size. The larger has twice as many layers but is only 15% wider, so the guest is hardly more dilute along them.", "The program warned of excitonic_instability at the lowest form or on the highest hop, so an electronic state may not be the lowest."]}, "warnings_in_any_run_including_those_set_aside": {"cutoff_below_recommended": "The cutoff of 420 eV is below the recommended 500 eV.", "changed_orbitals": "An atom's p, d or f electrons moved to other orbitals or atoms between two SCF runs.", "lost_moment": "An atom or the cell lost its initial magnetic moment.", "changed_spin": "The magnetic moment of an atom or the cell changed by 0.1 Bohr magnetons between two SCF runs.", "neb_end_point": "The last end point has a residual force of 0.126 eV/Å, so the barrier from this end point is underestimated.", "neb_electronic_states": "The barrier may be based on energies from two different electronic states.", "gap_may_close": "The band gap may be spurious or overestimated because this calculation uses exact exchange with too few k-points.", "excitonic_instability": "At the last end point: This calculation may have missed a lower-energy state that has a band gap or unpaired electrons.", "saddle_point": "The electronic state is probably a saddle point of the energy."}, "run_times": ["a first look at one charge, with several r²SCAN relaxations side by side, in our DFT code (73 atoms): 765 s on 16 vCPUs (AMD EPYC).", "a stretch of the search, which is many r²SCAN relaxations and elastic bands, in our DFT code, 2 runs (73 to 193 atoms): 4,747 to 6,100 s each on 16 vCPUs (AMD EPYC).", "r²SCAN single point, in our DFT code, 2 runs (73 atoms): 21 to 25 s each on 16 vCPUs (AMD EPYC).", "r²SCAN single point, at the higher cutoff and on the finer mesh, in our DFT code, 2 runs (193 atoms): 195 to 300 s each on 16 vCPUs (AMD EPYC).", "relaxations in r²SCAN and then in HSE06, in our DFT code (73 atoms): 87 s on 16 vCPUs (AMD EPYC).", "elastic bands in r²SCAN and then in HSE06, with their ends' relaxations, in our DFT code (73 atoms): 676 s on 16 vCPUs (AMD EPYC).", "HSE06 single point, in our DFT code (73 atoms): 74 s on 16 vCPUs (AMD EPYC).", "r²SCAN single points that test a closed shell against spin-polarised states, in our DFT code (193 atoms): 538 s on 16 vCPUs (AMD EPYC).", "r²SCAN and HSE06 single points that test a closed shell against spin-polarised states, in our DFT code, 2 runs (73 atoms): 428 to 449 s each on 16 vCPUs (AMD EPYC)."]}